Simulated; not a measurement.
{"film": "amorphous In–Ga–Zn oxide (In:Ga:Zn = 5:1:6)", "defect": "one H in an oxygen vacancy", "series": "Single H atoms in oxygen vacancies in amorphous In–Ga–Zn oxide (In:Ga:Zn = 5:1:6), from site to site", "method": "Plane-wave PAW DFT in our DFT code, at the one k-point (¼, ¼, ¼) and at the film's own fixed lattice. r²SCAN found the structures, with the middle of a smooth cutoff at 330 eV in the searches and then at 540 eV. HSE06, DD-PBE0 and HISS are single points at those structures, at 510 eV. DD-PBE0 has 1/ε∞ = 0.256 of exact exchange, by the film's calculated ε∞, and HISS is a double range-separated hybrid. An even number of electrons was relaxed without spin, and then tested for a lower magnetic state in r²SCAN, but in the hybrids only at saddles with a narrow gap. \"HSE06, relaxed\" is no single point, but has each structure converged again in HSE06. At each charge DFT relaxed starting structures about the site, and for a full shell that stayed there a learned potential proposed more. The lowest form at the site was taken, which needn't be the lowest in the cell. Where hops were searched, it then settled, step by step, into any lower minimum that it reaches with its electrons kept, either over less than 0.2 eV or, if that minimum is no hop away, by a way no higher than its lowest hop. Values are for the settled form unless they say otherwise. Only forms with the H on metal were searched, and a hydroxyl beside trapped electrons may lie lower. Further electrons count as the defect's if a metal within 4.2 Å of the H has a good share of them, so their trap may be a new bond beside it. Some starts at −1 moved metals or an O by 1 to 3 Å to make room for one, and how fast such a form arises is unknown. The learned potential followed up only the first round of those starts, and only where that gave a new or lower form. A formation energy has the Fermi level at the conduction edge, counts O from ½O₂ and H from ½H₂ at rest, and has Kumagai and Oba's correction for a charge's images. A level (q/q′) is the Fermi level at which those charges tie. Levels are counted from the same method's conduction edge in the perfect cell, with its atoms at rest, so a negative one is in the gap and a positive one in the band. That edge is at Γ, from a 2×2×2 mesh. Electrons that spread over more than a quarter of the atoms are the band's, and give no value. Atoms' shares and charges, lengths and harmonic wavenumbers are r²SCAN's. A free energy adds the ideal gas and three modes for each atom that comes or goes, and no other change in the film's vibrations or edges. To see whether the glass itself had relaxed, each full shell's form was undone, with any missing O put back in the best of up to 25 holes. A form one hop away wasn't, and may include such a gain. It's the end of one of the lowest few hops, and others may end lower. In, Ga and Zn count as bonded to O within 2.65, 2.35 and 2.5 Å, and to H within 2.45, 2.2 and 2.25. A bond to O is broken or made if it passes that by 0.15 Å on both sides. Coordinates are in Å from the O, the vacant site, the H or the middle of two H.", "film's_making": "The film is modelled by 7 cubic, periodic and stoichiometric cells of 162 atoms, with no surface and no hydrogen of their own. A learned potential cooled each from a melt, at 10 K/ps from 1,900 to 700 K, at no pressure. 1 more of this film's cells was dropped for beginning to crystallise. r²SCAN relaxed the cells to zero pressure, though a cube keeps a shear stress of about 1 GPa, and aged them: it put a vacancy (neutral, and +2) or a proton at each O, or a hydride beside each metal atom, relaxed, undid that and relaxed again, and kept any form that was over 0.04 eV lower with no O–O or metal–metal bond. A wider search can still find lower ones. A sputtered or ALD film isn't made so, and its structure may differ.", "known_errors": "At 34 sites r²SCAN's search was repeated with twice the effort and another seed. Of their 60 forms, 49 kept their energy within 0.05 eV. Seven came out lower, by up to 0.4 eV (about 30% of r²SCAN's gap), and four higher, by up to 0.75. Forms in five compositions were relaxed again in cells eight times as large, in r²SCAN at the lower cutoff and with no new search. Some bare vacancies then gave their electrons to the band, and fell by 0.4 to 1.5 eV (30% of r²SCAN's gap or more), so the small cell can hold forms that a film wouldn't. They were all three neutral ones whose filled level lay within 0.3 eV of the conduction edge, three of 13 from there to 0.7, and seven of nine at +1 within 0.6, but none of 13 deeper forms. With electrons kept at the defect, 39 levels moved by 0.05 eV (root mean square; 4% of that gap), and 81 formation energies by 0.06, but 20 others, in which more than five atoms move over 0.5 Å, by 0.18 (15%). At the same structures, 16 r²SCAN levels differed in VASP by 0.04 eV, and 40 formation energies by 0.07 (root mean squares; 3 and 5% of the gap). From each method's conduction edge, 29 levels lay on average 0.57 eV higher in r²SCAN than in the RPA with G₀W₀'s edge, and 0.40 higher in HSE06 (19 and 14% of G₀W₀'s gap). DD-PBE0's and HISS's differed from the RPA's by 2 and 5% of it (root mean squares), though their gaps are 17% wider. Those tests were made before starts that rearrange the film were added at −1. With about twice the starts, that form's energy then stayed within 0.05 eV at 11 of 16 sites, fell at two, by up to 0.7 eV (about half of r²SCAN's gap), and rose at three, by up to 0.5. In cells eight times as large, 20 forms with two electrons trapped beside one H were relaxed again too. Five of the nine whose filled level lay over r²SCAN's conduction edge or within 0.3 eV of it gave them to the band, but none of 11 deeper ones. With their electrons kept, their levels moved by 0.05 eV (root mean square; 3% of r²SCAN's gap). ", "lab_check": "We found no measured thermodynamic level or formation energy of this defect in an amorphous film, so those and their trends with composition are unchecked. In crystalline ZnO, r²SCAN makes H on an O site a shallow donor, as is observed. Five of hydrogen's harmonic wavenumbers in crystalline ZnO and In₂O₃ were 5.3% from measured ones in r²SCAN (root mean square, with the stretches' anharmonicity taken out), which just misses our bar of 5%. This defect's two were 8% low and 5% high. HSE06's gap of amorphous InGaZnO₄ is 21% under measured ones, and DD-PBE0's and HISS's are 8 to 9% over.", "cell": {"atoms": "In30 Ga6 Zn36 O90", "side_Å": 12.76, "film's_density_g/cm³": 6.14}, "site": "cell 2, site 109 (InGaZn2), an O that was chosen at random, apart from its cell's others", "that_O_in_the_perfect_film": {"its_metals_(and_how_many_O_each_has)": "Ga at 1.90 Å (4 O), Zn at 1.97 Å (4 O), In at 2.11 Å (6 O), Zn at 2.12 Å (4 O)", "Bader_charge_e": -1.31, "electron's_potential_energy_over_the_mean_at_O_eV": -0.26, "atoms_within_3.5_Å_xyz": "O 0.00 0.00 0.00; Ga -1.05 1.58 -0.06; Zn 0.14 -0.79 1.80; In 2.08 0.40 -0.07; Zn -0.90 -0.57 -1.83; O -1.67 1.21 -1.76; O -2.04 1.39 1.42; O 2.11 -1.24 1.47; O 1.74 1.48 -1.91; O -0.49 -2.64 1.50; O -0.06 3.13 -0.16; O 1.96 2.03 1.52; O -1.17 -2.51 -1.82; O 2.81 -1.08 -1.44; O 0.34 0.28 3.45; Zn -0.54 -3.44 -0.29"}, "cell's_gap_eV": {"r²SCAN": 1.1, "HSE06": 2.17, "DD-PBE0": 2.92, "HISS": 3.07, "HSE06, relaxed": 2.24}, "calculated_static_permittivity_in_the_correction": 13.6, "charges": [{"charge": "+1", "starting_structures": "28", "hydrogen_is": "H on metal", "hydrogen": [{"nearest_O_Å": 2.82, "its_metals": "Zn at 1.75 Å (3 O), In at 1.89 Å (5 O)", "Bader_charge_e": -0.43}], "from_the_chosen_site_Å": 0.4, "film's_change": {"furthest_move": "Zn by 1.64 Å", "move_over_0.5_Å": "2 Zn, 6 O, 1 Ga and 2 In", "bonds_broken": "1 In–O and 3 Zn–O", "bonds_made": "3 In–O, 1 Ga–O and 3 Zn–O"}, "atoms_within_3.5_Å_xyz": "H 0.00 0.00 0.00; Zn -0.98 -0.29 -1.42; In 1.76 0.66 0.21; O -1.86 1.46 -1.54; O 2.02 -0.99 1.73; O 1.65 1.72 -1.68; O 2.62 -0.83 -1.15; O -1.36 -2.23 -1.72; O 0.03 -0.44 -3.15; O -2.19 1.82 1.46; Ga -1.85 2.61 -0.13; O 1.76 2.33 1.79; O -0.20 3.45 -0.06; Zn 1.91 0.16 -2.91; Zn -0.60 -3.41 -0.44", "H's_wavenumbers_cm⁻¹": [1400, 884, 603], "formation_energy_eV": {"r²SCAN": 2.56, "HSE06": 2.72, "DD-PBE0": 3.04, "HISS": 3.26, "HSE06, relaxed": 2.77}, "of_which_the_images'_correction_in_r²SCAN_eV": 0.07, "a_lower_form_one_hop_away": {"hop": "from H on metal to a hydroxyl", "barrier_in_r²SCAN_eV": 1.4, "formation_energy_eV": {"r²SCAN": 2.04, "HSE06": 2.05, "DD-PBE0": 2.39, "HISS": 2.69, "HSE06, relaxed": 2.11}}, "to_add_for_a_free_energy_eV": {"note": "Those two gases can't be in equilibrium together. In H₂, water sets a far lower potential for O, which wasn't calculated."}}, {"charge": "0", "starting_structures": "11, of which 6 gave electrons to the conduction band and 1 trapped their charge elsewhere in the film", "hydrogen_is": "H on metal", "hydrogen": [{"nearest_O_Å": 2.619, "its_metals": "Zn at 1.62 Å (3 O), Zn at 1.66 Å (3 O)", "Bader_charge_e": -0.38}], "trapped_electrons": {"of_the_highest_filled_level": "Ga with 3 O has 21% (and gains 0.40 e), In with 5 O has 16% (and gains 0.33 e)", "closest_of_those_metals": "Ga–In at 2.88 Å, against 3.34 in the perfect film"}, "from_the_chosen_site_Å": 2.58, "film's_change": {"furthest_move": "O by 1.41 Å", "move_over_0.5_Å": "7 O, 6 Zn and 1 In", "bonds_broken": "8 Zn–O", "bonds_made": "2 In–O and 6 Zn–O"}, "trapped_electrons'_Kohn–Sham_level_eV": {"r²SCAN": -0.44, "HSE06": -1.09, "DD-PBE0": -1.8, "HISS": -1.74, "HSE06, relaxed": -1.06}, "formation_energy_eV": {"r²SCAN": 4.29, "HSE06": 4.47, "DD-PBE0": 4.49, "HISS": 4.91, "HSE06, relaxed": 4.48}}, {"charge": "−1", "starting_structures": "114, of which 71 gave electrons to the conduction band, 6 went to another place or bonding and 6 trapped their charge elsewhere in the film", "hydrogen_is": "H on metal", "hydrogen": [{"nearest_O_Å": 2.503, "its_metals": "Ga at 1.66 Å (3 O), In at 1.88 Å (5 O)", "Bader_charge_e": -0.44}], "trapped_electrons": {"of_the_highest_filled_level": "Zn with 3 O has 16% (and gains 0.49 e), In with 4 O has 10% (and gains 0.40 e), In with 4 O has 8% (and gains 0.28 e)", "closest_of_those_metals": "Zn–In at 2.69 Å, against 3.14 in the perfect film"}, "from_the_chosen_site_Å": 0.34, "film's_change": {"furthest_move": "O by 1.75 Å", "move_over_0.5_Å": "8 O, 4 Zn and 3 In", "bonds_broken": "2 In–O and 8 Zn–O", "bonds_made": "2 In–O and 7 Zn–O"}, "atoms_within_3.5_Å_xyz": "H 0.00 0.00 0.00; Ga -1.10 1.23 -0.18; In 1.88 0.16 -0.06; O -1.21 -1.30 1.76; O -1.79 0.85 -1.83; O -0.13 2.79 -0.37; O 1.96 -1.41 1.45; O 1.62 1.12 -2.04; O -2.22 1.34 1.18; Zn 0.39 -0.99 2.71; Zn -1.57 -0.96 -2.38; O 1.85 1.86 1.51; O 2.54 -1.42 -1.43; Zn 0.25 2.52 -2.34", "H's_wavenumbers_cm⁻¹": [1671, 1022, 622], "trapped_electrons'_Kohn–Sham_level_eV": {"r²SCAN": -0.08, "HSE06": -0.64, "DD-PBE0": -1.33, "HISS": -1.14}, "formation_energy_eV": {"r²SCAN": 5.07, "HSE06": 4.94, "DD-PBE0": 4.65, "HISS": 5.22}, "of_which_the_images'_correction_in_r²SCAN_eV": 0.08, "to_add_for_a_free_energy_eV": {"note": "Those two gases can't be in equilibrium together. In H₂, water sets a far lower potential for O, which wasn't calculated."}}], "level_(+1/−1)_from_the_conduction_edge_eV": {"r²SCAN": 1.25, "HSE06": 1.11, "DD-PBE0": 0.8, "HISS": 0.98}, "that_level_with_the_lower_forms_one_hop_away_eV": {"r²SCAN": 1.51, "HSE06": 1.45, "DD-PBE0": 1.13, "HISS": 1.26}, "stable_charge_at_the_conduction_edge,_before_any_hop": {"r²SCAN": "+1", "HSE06": "+1", "DD-PBE0": "+1", "HISS": "+1"}, "those_methods_agree_on_it": true, "formation_energy_of_this_site's_vacancy_with_no_H,_before_any_settling_elsewhere,_by_charge_eV": {"+2": {"r²SCAN": 2.68, "HSE06": 2.91, "DD-PBE0": 3.57, "HISS": 3.91}, "0": {"r²SCAN": 3.53, "HSE06": 3.48, "DD-PBE0": 3.51, "HISS": 3.97, "HSE06, relaxed": 3.46}}, "energy_of_filling_it_from_H₂,_for_each_H,_with_electrons_at_the_conduction_edge_eV": {"from charge 0 to +1": {"r²SCAN": -0.97, "HSE06": -0.76, "DD-PBE0": -0.47, "HISS": -0.71, "HSE06, relaxed": -0.69}, "from charge +2 to +1": {"r²SCAN": -0.11, "HSE06": -0.19, "DD-PBE0": -0.53, "HISS": -0.64}}, "notes": ["At charge +1, the film doesn't go back once the defect is undone, but in r²SCAN stays 0.15 eV over where it began.", "At charge 0, in r²SCAN, the highest filled level lies over the conduction edge or within 0.6 eV of it, so in a larger cell the band may take its electrons.", "At charge −1, in r²SCAN and relaxed HSE06, the highest filled level lies over the conduction edge or within 0.3 eV of it, so in a larger cell the band may take its electrons.", "At charge −1, relaxing in HSE06 led to another structure, with a move of 0.7 Å, so that has no value.", "At charge −1, a start whose charge was trapped further off, and so doesn't count as this defect's, lay 1.0 eV lower in the search.", "At charge −1, a start in which the vacancy or its H went to another place or bonding lay 0.9 eV lower in the search.", "At charge −1, the film doesn't go back once the defect is undone, but in r²SCAN stays 1.28 eV over where it began."], "note_on_the_runs": "A run of rough relaxations has up to four, with the time of all and the steps of the longest.", "run_times": ["rough r²SCAN relaxations of a search, in our DFT code, 21 runs (162 atoms): 50 to 658 s each on 8 vCPUs (AMD EPYC).", "relaxations with a learned potential, and not DFT, 2 runs (162 atoms): 5 to 8 s each on one shared H100.", "rough r²SCAN relaxations of a search, in our DFT code, 66 runs (162 atoms): 176 to 2,643 s each on 4 vCPUs (AMD EPYC, AMD EPYC 9755, Intel Xeon).", "r²SCAN relaxation and single point, in our DFT code, 7 runs (162 atoms): 164 to 918 s each on 8 vCPUs (AMD EPYC, AMD EPYC 9755, Intel Xeon).", "single points in HSE06, DD-PBE0, HISS, with the search for lower states, in our DFT code, 3 runs (162 atoms): 39 to 144 s each on one H100.", "HSE06 relaxation and single point, in our DFT code, 3 runs (162 atoms): 22 to 64 s each on one H100.", "single points in HSE06, DD-PBE0, HISS, with the search for lower states, in our DFT code, 2 runs (162 atoms): 39 to 48 s each on one H200.", "HSE06 relaxation and single point, in our DFT code, 2 runs (162 atoms): 23 to 25 s each on one H200.", "r²SCAN force constants by finite differences, in our DFT code, 3 runs (162 atoms): 193 to 319 s each on 8 vCPUs (AMD EPYC, Intel Xeon).", "the molecule O₂ in each method, in our DFT code (2 atoms): 66 s on one H200.", "the molecule H₂ in each method, in our DFT code (2 atoms): 73 s on one H200.", "single points in r²SCAN, HSE06, DD-PBE0, HISS, with the search for lower states, in our DFT code (162 atoms): 124 s on one H200.", "single points in HSE06, with the search for lower states, in our DFT code (162 atoms): 35 s on one H200."]}